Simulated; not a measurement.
{"formula": "Sr2PtRhO6", "space_group": "C2/m", "property": "a calculation that gave no result", "of": {"calculation": "magnetocrystalline anisotropy", "settings": {"functional": "r2SCAN", "self-consistent": false}}, "method": {"name": "magnetocrystalline anisotropy, for the crystal as relaxed in r²SCAN", "program": "dft"}, "notes": ["The remaining notes are on the crystal's structure and ground state.", "The magnetic orders were compared without spin–orbit coupling, which is strong on Rh, and can change which is lowest.", "r²SCAN can choose the wrong magnetic order, or give one to a crystal that really has none."], "caution": "The crystal's structure or ground state is in some doubt; see the notes after the results.", "structure": {"cell": {"a": 9.729, "b": 5.459, "c": 5.666, "beta": 124.87}, "sites": [["Sr", "4i", 0.2501, 0, 0.745], ["Pt", "2a", 0, 0, 0], ["Rh", "2d", 0, 0.5, 0.5], ["O", "4i", 0.2494, 0, 0.1657], ["O", "8j", 0.0504, 0.2482, 0.3058]], "relaxed_in": "r²SCAN", "starting_structure": "a calculated one from the Alexandria database"}, "ground_state": {"method": "r²SCAN", "program": "dft", "energy_above_hull_meV_per_atom": 51, "magnetic_order": "antiferromagnetic"}, "notes_on_the_results": {"notes": ["The anisotropy is not settled, since second variation couldn't be solved, and self-consistent runs alone aren't made for an order of so low a symmetry. The finest k-mesh has 64 points, with a smearing of 0.05 eV.", "The remaining notes are on the crystal's structure and ground state.", "Without a U, the gap in r²SCAN of a compound with moments on an open d shell can be several times too narrow."]}, "run_times": {"this_calculation": ["r²SCAN single point with force-theorem magnetic anisotropy, stopped by an error (20 atoms, 64 k-points, spin-polarised): 49 s on 16 vCPUs (Intel Xeon).", "r²SCAN single point (20 atoms, 64 k-points, spin-polarised): 16 s on 16 vCPUs (Intel Xeon).", "pymatgen, Ewald sums of magnetic dipoles: 1 s on 4 vCPUs (AMD EPYC).", "Together these used 17 vCPU-minutes."]}}